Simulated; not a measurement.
{"formula": "C13H15Cl2NO2", "space_group": "P-1", "property": "electric field gradients and quadrupole couplings", "method": {"name": "r²SCAN+rVV10", "program": "dft", "known_error": "In our tests on 74 crystals, 83 quadrupole couplings of various elements lay typically 10% from the measured ones, and within 25% four times in five, though small ones can be far off."}, "notes": ["The gradients are for atoms at rest. Vzz is the tensor's principal value of largest size. A coupling is the size of eQVzz/h, for the isotope's tabulated quadrupole moment Q (Stone, IAEA, INDC(NDS)-0833, 2021). A site's number counts its element's sites in the structure's order.", "Our tests had no ²H, and no ¹⁴N in a molecule. Where water or a CH₃, NH₃ or NH₄ group turns, a measured coupling is an average, and can be far smaller.", "The remaining notes are on the crystal's structure and ground state.", "In a crystal of molecules, the gap in r²SCAN+rVV10 was typically 35 to 45% narrower than by G₀W₀ in our tests."], "caution": "Some of these results are doubtful; see the notes after them.", "values": {"sites": {"C1": {"Vzz_1e21_V_per_m2": -3.24, "asymmetry": 0.71}, "C2": {"Vzz_1e21_V_per_m2": -3.58, "asymmetry": 0.79}, "C3": {"Vzz_1e21_V_per_m2": 2.81, "asymmetry": 0.22}, "C4": {"Vzz_1e21_V_per_m2": 2.79, "asymmetry": 0.16}, "C5": {"Vzz_1e21_V_per_m2": 4.11, "asymmetry": 0.06}, "C6": {"Vzz_1e21_V_per_m2": 2.32, "asymmetry": 0.64}, "C7": {"Vzz_1e21_V_per_m2": 3.98, "asymmetry": 0.32}, "C8": {"Vzz_1e21_V_per_m2": 2.67, "asymmetry": 0.21}, "C9": {"Vzz_1e21_V_per_m2": 3.15, "asymmetry": 0.08}, "C10": {"Vzz_1e21_V_per_m2": 3.25, "asymmetry": 0.06}, "C11": {"Vzz_1e21_V_per_m2": 2.59, "asymmetry": 0.26}, "C12": {"Vzz_1e21_V_per_m2": 2.54, "asymmetry": 0.3}, "C13": {"Vzz_1e21_V_per_m2": -3.64, "asymmetry": 0.54}, "H1": {"Vzz_1e21_V_per_m2": 3.91, "asymmetry": 0.11, "isotope": "2H", "quadrupole_coupling_size_MHz": 0.27, "highest_NQR_line_MHz": 0.21}, "H2": {"Vzz_1e21_V_per_m2": 2.58, "asymmetry": 0.16, "isotope": "2H", "quadrupole_coupling_size_MHz": 0.178, "highest_NQR_line_MHz": 0.141}, "H3": {"Vzz_1e21_V_per_m2": 2.82, "asymmetry": 0.07, "isotope": "2H", "quadrupole_coupling_size_MHz": 0.195, "highest_NQR_line_MHz": 0.15}, "H4": {"Vzz_1e21_V_per_m2": 2.63, "asymmetry": 0.09, "isotope": "2H", "quadrupole_coupling_size_MHz": 0.182, "highest_NQR_line_MHz": 0.14}, "H5": {"Vzz_1e21_V_per_m2": 2.78, "asymmetry": 0.07, "isotope": "2H", "quadrupole_coupling_size_MHz": 0.192, "highest_NQR_line_MHz": 0.148}, "H6": {"Vzz_1e21_V_per_m2": 2.75, "asymmetry": 0.07, "isotope": "2H", "quadrupole_coupling_size_MHz": 0.19, "highest_NQR_line_MHz": 0.146}, "H7": {"Vzz_1e21_V_per_m2": 3.86, "asymmetry": 0.12, "isotope": "2H", "quadrupole_coupling_size_MHz": 0.267, "highest_NQR_line_MHz": 0.208}, "H8": {"Vzz_1e21_V_per_m2": 2.58, "asymmetry": 0.08, "isotope": "2H", "quadrupole_coupling_size_MHz": 0.178, "highest_NQR_line_MHz": 0.137}, "H9": {"Vzz_1e21_V_per_m2": 2.79, "asymmetry": 0.1, "isotope": "2H", "quadrupole_coupling_size_MHz": 0.193, "highest_NQR_line_MHz": 0.149}, "H10": {"Vzz_1e21_V_per_m2": 2.79, "asymmetry": 0.07, "isotope": "2H", "quadrupole_coupling_size_MHz": 0.193, "highest_NQR_line_MHz": 0.148}, "H11": {"Vzz_1e21_V_per_m2": 2.81, "asymmetry": 0.07, "isotope": "2H", "quadrupole_coupling_size_MHz": 0.194, "highest_NQR_line_MHz": 0.149}, "H12": {"Vzz_1e21_V_per_m2": 2.85, "asymmetry": 0.07, "isotope": "2H", "quadrupole_coupling_size_MHz": 0.197, "highest_NQR_line_MHz": 0.151}, "H13": {"Vzz_1e21_V_per_m2": 2.92, "asymmetry": 0.06, "isotope": "2H", "quadrupole_coupling_size_MHz": 0.202, "highest_NQR_line_MHz": 0.154}, "H14": {"Vzz_1e21_V_per_m2": 3.41, "asymmetry": 0.14, "isotope": "2H", "quadrupole_coupling_size_MHz": 0.236, "highest_NQR_line_MHz": 0.185}, "H15": {"Vzz_1e21_V_per_m2": 4.34, "asymmetry": 0.11, "isotope": "2H", "quadrupole_coupling_size_MHz": 0.3, "highest_NQR_line_MHz": 0.233}, "O1": {"Vzz_1e21_V_per_m2": -14.2, "asymmetry": 0.86, "isotope": "17O", "quadrupole_coupling_size_MHz": 8.78, "highest_NQR_line_MHz": 2.38}, "O2": {"Vzz_1e21_V_per_m2": -14.8, "asymmetry": 0.81, "isotope": "17O", "quadrupole_coupling_size_MHz": 9.16, "highest_NQR_line_MHz": 2.5}, "N": {"Vzz_1e21_V_per_m2": 2.28, "asymmetry": 0.65, "isotope": "14N", "quadrupole_coupling_size_MHz": 1.12, "highest_NQR_line_MHz": 1.03}, "Cl1": {"Vzz_1e21_V_per_m2": 2.31, "asymmetry": 0.99, "isotope": "35Cl", "quadrupole_coupling_size_MHz": 4.57, "highest_NQR_line_MHz": 2.63}, "Cl2": {"Vzz_1e21_V_per_m2": 34.5, "asymmetry": 0.13, "Vzz_axis": "towards a neighbouring C", "isotope": "35Cl", "quadrupole_coupling_size_MHz": 68.2, "highest_NQR_line_MHz": 34.2}}}, "structure": {"cell": {"a": 7.443, "b": 9.094, "c": 10.233, "alpha": 101.29, "beta": 97.43, "gamma": 100.67}, "sites": [["C", "2i", 0.1373, 0.1206, 0.3487], ["C", "2i", 0.1183, 0.3565, 0.2926], ["C", "2i", 0.1798, 0.0638, 0.2253], ["C", "2i", 0.1587, 0.3046, 0.1665], ["C", "2i", 0.1928, 0.1563, 0.1296], ["C", "2i", 0.234, 0.1039, -0.0034], ["C", "2i", 0.2645, 0.9623, 0.952], ["C", "2i", 0.3019, 0.8999, 0.8197], ["C", "2i", 0.3226, 0.7471, 0.7916], ["C", "2i", 0.3154, 0.9823, 0.7176], ["C", "2i", 0.3627, 0.6791, 0.6684], ["C", "2i", 0.3519, 0.9147, 0.5935], ["C", "2i", 0.3799, 0.7653, 0.5709], ["H", "2i", 0.1373, 0.671, 0.167], ["H", "2i", 0.0822, 0.3008, 0.4772], ["H", "2i", 0.1208, 0.0547, 0.4252], ["H", "2i", 0.088, 0.4688, 0.3246], ["H", "2i", 0.1988, 0.9468, 0.2032], ["H", "2i", 0.1605, 0.3793, 0.0958], ["H", "2i", 0.3312, 0.6541, 0.1333], ["H", "2i", 0.2589, 0.8822, 0.0183], ["H", "2i", 0.2369, 0.1854, 0.9318], ["H", "2i", 0.303, 0.6821, 0.869], ["H", "2i", 0.2948, 0.099, 0.7337], ["H", "2i", 0.381, 0.5619, 0.6484], ["H", "2i", 0.3609, 0.9773, 0.5142], ["H", "2i", 0.3185, 0.3819, 0.8058], ["H", "2i", 0.5415, 0.482, 0.0938], ["O", "2i", 0.2117, 0.6702, 0.0955], ["O", "2i", 0.5584, 0.5892, 0.1364], ["N", "2i", 0.1106, 0.265, 0.3808], ["Cl", "2i", 0.0558, 0.2962, 0.6784], ["Cl", "2i", 0.4438, 0.6887, 0.4195]], "relaxed_in": "r²SCAN+rVV10", "starting_structure": "a measured one from the Crystallography Open Database"}, "ground_state": {"method": "r²SCAN+rVV10", "program": "dft", "energy_above_hull_meV_per_atom": 182, "magnetic_order": "none"}, "notes_on_the_results": {"notes": ["By Löwdin's projections, Cl1's p orbital along the axis of Vzz holds 1.86 electrons, and the two across it 1.92 each on average; Cl2's p orbital along the axis of Vzz holds 1.27 electrons, and the two across it 1.93 each on average. These counts move charge from anions to cations, so they compare only between sites with like neighbours, and to about 0.03 electron. In our tests such counts followed large changes of a gradient, but not always those of about 10%.", "Where the asymmetry is near 1, Vzz's sign and axis say little.", "The remaining notes are on the crystal's structure and ground state.", "The crystal's relaxation moved far from the starting structure.", "Its volume ends 7% smaller than in the measured structure from which it began. The calculation leaves out thermal and zero-point expansion.", "Started from a learned potential's guess instead, DFT relaxes the crystal into another form, with space group P-1 and 10.12 Å³ per atom, which is 5 meV per atom lower."]}, "run_times": {"this_property": ["r²SCAN+rVV10 single point with electric field gradients (66 atoms, 60 k-points): 27 s on 16 vCPUs (Intel Xeon).", "r²SCAN+rVV10 single point (66 atoms, 60 k-points): 48 s on 16 vCPUs (Intel Xeon).", "Together these used 20 vCPU-minutes."]}}